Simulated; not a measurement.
{"series": "Ions by the loss of Cl from GeClₙ, in the gas", "what_changes": "the number of Cl ligands, n", "about": "These values are gathered from the members' own records, and the series may have further members that aren't given here. A pair of members is compared in the methods that have both. The methods disagree on it if two put it in opposite orders, each by more than any stated margin, and it's otherwise too close to tell if one is within that margin. Signs are counted likewise. A percentage is null where the mean size is within the margin. Agreement between methods doesn't show that they're right.", "quantities": [{"quantity": "the threshold at 0 K of dissociative attachment, with the electron on what is lost, in eV", "methods_and_checks": ["A threshold is the least energy that an electron has to bring for the parts at rest, with no barrier or resonance calculated, and a negative one means that the step gives out energy. Single points in PySCF, in a triple-zeta basis with diffuse functions (quadruple zeta for CCSD(T)), on ωB97X-D3(BJ) structures, with a shared spin–orbit shift and, unless the value is vertical, zero-point energy. A member may never have been made. Each ion has the lowest form that any start reached. Other isomers weren't searched for, and may lie lower. Thresholds of attachment aren't checked against measurements."], "members": [{"member": "e⁻ + GeCl → Ge + Cl⁻", "note": "One determinant may give only part of the spin–orbit lowering of the free Ge, so thresholds that produce it may be too high.", "ωB97M-V": 0.48, "PBE0-D3(BJ)": 0.57, "r²SCAN-D4": 0.6, "B2GP-PLYP-D3(BJ)": 0.52, "CCSD(T)": 0.45}, {"member": "e⁻ + GeCl2 → GeCl + Cl⁻", "ωB97M-V": 0.48, "PBE0-D3(BJ)": 0.55, "r²SCAN-D4": 0.55, "B2GP-PLYP-D3(BJ)": 0.53, "CCSD(T)": 0.5}, {"member": "e⁻ + GeCl3 → GeCl2 + Cl⁻", "ωB97M-V": -1.7, "PBE0-D3(BJ)": -1.49, "r²SCAN-D4": -1.45, "B2GP-PLYP-D3(BJ)": -1.6, "CCSD(T)": -1.64}, {"member": "e⁻ + GeCl4 → GeCl3 + Cl⁻", "ωB97M-V": 0.18, "PBE0-D3(BJ)": 0.19, "r²SCAN-D4": 0.11, "B2GP-PLYP-D3(BJ)": 0.25, "CCSD(T)": 0.31}], "agreement": {"margin": 0.05, "all methods": {"on_each_member's_sign": {"agree": 4, "disagree": 0}, "on_each_pair's_order": {"agree": 5, "disagree": 0, "too_close_to_tell": 1}}, "PBE0-D3(BJ) against ωB97M-V": {"on_each_member's_sign": {"agree": 4, "disagree": 0}, "on_each_pair's_order": {"agree": 5, "disagree": 0, "too_close_to_tell": 1}, "mean_difference": 0.095, "mean_absolute_difference_as_percent_of_the_mean_size": 13.4, "mean_absolute_difference_in_changes_between_members_as_percent_of_their_mean_size": 9.1}, "r²SCAN-D4 against ωB97M-V": {"on_each_member's_sign": {"agree": 4, "disagree": 0}, "on_each_pair's_order": {"agree": 5, "disagree": 0, "too_close_to_tell": 1}, "mean_difference": 0.0925, "mean_absolute_difference_as_percent_of_the_mean_size": 18.0, "mean_absolute_difference_in_changes_between_members_as_percent_of_their_mean_size": 14.8}, "B2GP-PLYP-D3(BJ) against ωB97M-V": {"on_each_member's_sign": {"agree": 4, "disagree": 0}, "on_each_pair's_order": {"agree": 5, "disagree": 0, "too_close_to_tell": 1}, "mean_difference": 0.065, "mean_absolute_difference_as_percent_of_the_mean_size": 9.2, "mean_absolute_difference_in_changes_between_members_as_percent_of_their_mean_size": 2.9}, "CCSD(T) against ωB97M-V": {"on_each_member's_sign": {"agree": 4, "disagree": 0}, "on_each_pair's_order": {"agree": 5, "disagree": 0, "too_close_to_tell": 1}, "mean_difference": 0.045, "mean_absolute_difference_as_percent_of_the_mean_size": 8.5, "mean_absolute_difference_in_changes_between_members_as_percent_of_their_mean_size": 7.6}}}, {"quantity": "the threshold at 0 K of dissociative ionisation, in eV", "methods_and_checks": ["A threshold is the least energy that an electron has to bring for the parts at rest, with no barrier or resonance calculated, and a negative one means that the step gives out energy. Single points in PySCF, in a triple-zeta basis with diffuse functions (quadruple zeta for CCSD(T)), on ωB97X-D3(BJ) structures, with a shared spin–orbit shift and, unless the value is vertical, zero-point energy. A member may never have been made. Each ion has the lowest form that any start reached. Other isomers weren't searched for, and may lie lower. The check that follows covers only the members that are marked as within it. On 16 measured thresholds of dissociative ionisation (of halomethanes, three hydrides and three carbonyls), ωB97M-V is off by a mean of 0.25 eV (2.1%), which passes the limit of 3% that was set beforehand, as do its trends."], "members": [{"member": "e⁻ + GeCl → Ge⁺ + Cl + 2 e⁻", "ωB97M-V": 11.73, "PBE0-D3(BJ)": 11.92, "r²SCAN-D4": 12.12, "B2GP-PLYP-D3(BJ)": 11.75, "CCSD(T)": 11.77}, {"member": "e⁻ + GeCl2 → GeCl⁺ + Cl + 2 e⁻", "ωB97M-V": 11.38, "PBE0-D3(BJ)": 11.49, "r²SCAN-D4": 11.6, "B2GP-PLYP-D3(BJ)": 11.38, "CCSD(T)": 11.4}, {"member": "e⁻ + GeCl3 → GeCl2⁺ + Cl + 2 e⁻", "ωB97M-V": 12.02, "PBE0-D3(BJ)": 12.06, "r²SCAN-D4": 12.12, "B2GP-PLYP-D3(BJ)": 11.99, "CCSD(T)": 12.04}, {"member": "e⁻ + GeCl4 → GeCl3⁺ + Cl + 2 e⁻", "ωB97M-V": 12.26, "PBE0-D3(BJ)": 12.24, "r²SCAN-D4": 12.28, "B2GP-PLYP-D3(BJ)": 12.22, "CCSD(T)": 12.27}], "agreement": {"margin": 0.05, "all methods": {"on_each_member's_sign": {"agree": 4, "disagree": 0}, "on_each_pair's_order": {"agree": 5, "disagree": 0, "too_close_to_tell": 1}}, "PBE0-D3(BJ) against ωB97M-V": {"on_each_member's_sign": {"agree": 4, "disagree": 0}, "on_each_pair's_order": {"agree": 6, "disagree": 0}, "mean_difference": 0.08, "mean_absolute_difference_as_percent_of_the_mean_size": 0.8, "mean_absolute_difference_in_changes_between_members_as_percent_of_their_mean_size": 23.9}, "r²SCAN-D4 against ωB97M-V": {"on_each_member's_sign": {"agree": 4, "disagree": 0}, "on_each_pair's_order": {"agree": 5, "disagree": 0, "too_close_to_tell": 1}, "mean_difference": 0.182, "mean_absolute_difference_as_percent_of_the_mean_size": 1.5, "mean_absolute_difference_in_changes_between_members_as_percent_of_their_mean_size": 42.0}, "B2GP-PLYP-D3(BJ) against ωB97M-V": {"on_each_member's_sign": {"agree": 4, "disagree": 0}, "on_each_pair's_order": {"agree": 6, "disagree": 0}, "mean_difference": -0.0125, "mean_absolute_difference_as_percent_of_the_mean_size": 0.2, "mean_absolute_difference_in_changes_between_members_as_percent_of_their_mean_size": 7.2}, "CCSD(T) against ωB97M-V": {"on_each_member's_sign": {"agree": 4, "disagree": 0}, "on_each_pair's_order": {"agree": 6, "disagree": 0}, "mean_difference": 0.0225, "mean_absolute_difference_as_percent_of_the_mean_size": 0.2, "mean_absolute_difference_in_changes_between_members_as_percent_of_their_mean_size": 3.1}}}, {"quantity": "the threshold at 0 K of dissociative attachment, with the electron on what remains, in eV", "methods_and_checks": ["A threshold is the least energy that an electron has to bring for the parts at rest, with no barrier or resonance calculated, and a negative one means that the step gives out energy. Single points in PySCF, in a triple-zeta basis with diffuse functions (quadruple zeta for CCSD(T)), on ωB97X-D3(BJ) structures, with a shared spin–orbit shift and, unless the value is vertical, zero-point energy. A member may never have been made. Each ion has the lowest form that any start reached. Other isomers weren't searched for, and may lie lower. Thresholds of attachment aren't checked against measurements."], "members": [{"member": "e⁻ + GeCl → Ge⁻ + Cl", "ωB97M-V": 2.91, "PBE0-D3(BJ)": 2.78, "r²SCAN-D4": 2.73, "B2GP-PLYP-D3(BJ)": 2.87, "CCSD(T)": 2.7}, {"member": "e⁻ + GeCl2 → GeCl⁻ + Cl", "ωB97M-V": 2.85, "PBE0-D3(BJ)": 2.74, "r²SCAN-D4": 2.72, "B2GP-PLYP-D3(BJ)": 2.8, "CCSD(T)": 2.73}, {"member": "e⁻ + GeCl3 → GeCl2⁻ + Cl", "ωB97M-V": 0.47, "PBE0-D3(BJ)": 0.55, "r²SCAN-D4": 0.6, "B2GP-PLYP-D3(BJ)": 0.49, "CCSD(T)": 0.45}, {"member": "e⁻ + GeCl4 → GeCl3⁻ + Cl", "ωB97M-V": -0.1, "PBE0-D3(BJ)": -0.03, "r²SCAN-D4": -0.03, "B2GP-PLYP-D3(BJ)": -0.05, "CCSD(T)": -0.01}], "agreement": {"margin": 0.05, "all methods": {"on_each_member's_sign": {"agree": 3, "disagree": 0, "too_close_to_tell": 1}, "on_each_pair's_order": {"agree": 5, "disagree": 0, "too_close_to_tell": 1}}, "PBE0-D3(BJ) against ωB97M-V": {"on_each_member's_sign": {"agree": 3, "disagree": 0, "too_close_to_tell": 1}, "on_each_pair's_order": {"agree": 5, "disagree": 0, "too_close_to_tell": 1}, "mean_difference": -0.0225, "mean_absolute_difference_as_percent_of_the_mean_size": 6.2, "mean_absolute_difference_in_changes_between_members_as_percent_of_their_mean_size": 7.1}, "r²SCAN-D4 against ωB97M-V": {"on_each_member's_sign": {"agree": 3, "disagree": 0, "too_close_to_tell": 1}, "on_each_pair's_order": {"agree": 5, "disagree": 0, "too_close_to_tell": 1}, "mean_difference": -0.0275, "mean_absolute_difference_as_percent_of_the_mean_size": 8.1, "mean_absolute_difference_in_changes_between_members_as_percent_of_their_mean_size": 9.9}, "B2GP-PLYP-D3(BJ) against ωB97M-V": {"on_each_member's_sign": {"agree": 3, "disagree": 0, "too_close_to_tell": 1}, "on_each_pair's_order": {"agree": 6, "disagree": 0}, "mean_difference": -0.005, "mean_absolute_difference_as_percent_of_the_mean_size": 2.5, "mean_absolute_difference_in_changes_between_members_as_percent_of_their_mean_size": 3.2}, "CCSD(T) against ωB97M-V": {"on_each_member's_sign": {"agree": 3, "disagree": 0, "too_close_to_tell": 1}, "on_each_pair's_order": {"agree": 5, "disagree": 0, "too_close_to_tell": 1}, "mean_difference": -0.065, "mean_absolute_difference_as_percent_of_the_mean_size": 7.0, "mean_absolute_difference_in_changes_between_members_as_percent_of_their_mean_size": 8.8}}}]}